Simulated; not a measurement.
{"formula": "Cs2(PF6)F2", "space_group": "C2/m", "property": "refractive index and optical absorption", "method": {"name": "r²SCAN by independent particles, moved to HSE06's gap, without excitons, local fields, phonons or spin–orbit coupling", "program": "dft", "known_error": "We have no test on magnets, and in our tests on 54 other crystals with direct gaps over 1.2 eV, it missed the refractive index measured below the gap by 3% on average."}, "notes": ["In a magnet one shift for all transitions is crude, and those within an ion's own shell, which colour many such crystals, are missing.", "The onsets share the error of HSE06's gap. We have no test on such magnets, and in our tests on 44 magnetic insulators of 3d metals HSE06 missed the measured gap by 0.7 eV on average.", "Coordinates of k are in the reciprocal axes of the conventional cell.", "The remaining notes are on the crystal's structure and ground state.", "Where the moments lie on non-metals, the gap in r²SCAN can be far narrower than a hybrid functional's.", "r²SCAN can choose the wrong magnetic order, or give one to a crystal that really has none."], "caution": "Some of these results are doubtful; see the notes after them.", "values": {"refractive_index_at_long_wavelengths": 1.39, "electronic_permittivity": 1.92, "refractive_index_at_589_nm": 1.4, "refractive_index_at_589_nm_by_polarisation": {"along b": 1.35, "at 20° from a": 1.35, "at 43° from c": 1.49}, "birefringence_at_long_wavelengths": 0.12, "birefringence_at_589_nm": 0.141, "abbe_number": 43, "onset_of_direct_absorption_at_1_per_μm_eV": 4.5, "onset_above_band_gap_eV": 0.1, "onset_of_direct_absorption_at_10_per_μm_eV": 5.09, "direct_absorption_at_589_nm_per_μm": 0, "efficiency_of_an_ideal_solar_cell_0.5_μm_thick_by_direct_absorption_percent": 0.0}, "structure": {"cell": {"a": 11.524, "b": 8.286, "c": 5.325, "beta": 112.94}, "sites": [["Cs", "4i", 0.3177, 0, 0.7157], ["P", "2a", 0, 0, 0], ["F", "4i", 0.071, 0, 0.794], ["F", "4i", 0.4332, 0, 0.3147], ["F", "8j", 0.0958, 0.1384, 0.182]], "relaxed_in": "r²SCAN", "starting_structure": "a calculated one from the Alexandria database"}, "ground_state": {"method": "r²SCAN", "program": "dft", "energy_above_hull_meV_per_atom": 48, "magnetic_order": "ferromagnetic", "kind_of_order_is_decided_in_this_method": false}, "notes_on_the_results": {"notes": ["Every transition is moved up by 1.95 eV, which makes the least direct gap 4.40 eV, as in HSE06. That is also its band gap, to within 0.02 eV.", "The transition across r²SCAN's least direct gap, at the zone-boundary point k = (0.5, 0.5, 0), is forbidden or nearly so: its Kane energy 2|p|²/m is under 0.01 eV. The first transition at that point whose mean Kane energy is 1 eV or more lies 0.99 eV higher.", "Some polarisation reaches 1 per μm at 4.49 eV, but from 6.94 to 8.04 eV none does, and only at 10.16 eV do they all. The first polarisation lies nearly perpendicular to the ab plane and the last at 44° from c, 29° apart. In between, the strongest absorption falls back to 0.00 per μm, at 4.87 eV.", "Up to 11 eV, the mean ε₂, smoothed by 0.1 eV, has peaks of 0.17 at 4.6 eV and 3.0 at 5.5 eV.", "A weaker band lies below the main absorption, and the onset at 1 per μm may be either's.", "The remaining notes are on the crystal's structure and ground state.", "The magnetic order is undecided, since the lowest states are too close to rank with confidence."]}, "run_times": {"this_property": ["HSE06 single point with band energies (11 atoms, 36 k-points, bands at 6 k-points, spin-polarised): 40 s on 16 vCPUs (Intel Xeon).", "r²SCAN single point with independent-particle optics (11 atoms, 180 k-points, 90-point k-mesh for the optics, 85 bands, k·p interpolation between the k-points, spin-polarised): 29 s on 16 vCPUs (Intel Xeon).", "r²SCAN single point with independent-particle optics (11 atoms, 180 k-points, 1 k-point for the optics, 19 empty bands, spin-polarised): 25 s on 16 vCPUs (Intel Xeon).", "Together these used 25 vCPU-minutes."]}}